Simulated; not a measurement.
{"series": "Core levels after a step on bare wurtzite ZnO(10-10): a precursor of Si dissociates at its bond to NMe₂", "what_changes": "the rest of the precursor", "about": "These values are gathered from the members' own records, and the series may have further members that aren't given here. A pair of members is compared in the methods that have both. The methods disagree on it if two put it in opposite orders, each by more than any stated margin, and it's otherwise too close to tell if one is within that margin. Signs are counted likewise. A percentage is null where the mean size is within the margin. Agreement between methods doesn't show that they're right.", "quantities": [{"quantity": "Si 2p3/2 binding energy from the clean face's vacuum level, in eV", "methods_and_checks": ["Plane-wave PAW DFT in VASP 6.6.1, as the difference of total energies with and without a core hole, corrected on a surface for the hole's periodic images. Each functional takes the same structure, which r²SCAN+rVV10 in our DFT code relaxed, mostly from a learned potential's proposal. Each element's binding energies are tied to one measured line, so the functionals' agreement on their size shows little, and it's their changes between members that test them. The runs have a frozen core, and on our test molecules r²SCAN's 2p shifts of Al, Si, P and S were on average 6 to 7% larger than all-electron PySCF's, by up to 0.6 eV, and some metals' were off by as large a share or more. A small shift whose initial- and final-state parts nearly cancel can be off by a larger one. A member with unlike atoms of an element gives the sort that its note names. Unless the quantity names an element, that atom can be of another element from one member to the next, as the one that binds comes first. Outside metals each face has its own zero, its vacuum level, so a change of binding energy between faces includes that of their potentials, and spectra wouldn't show it as it stands. Members can differ in their site and coverage, and their own records have the known errors."], "members": [{"member": "SiH(NMe₂)₃", "note": "2p3/2 of Si in C4H13N2Si, bonded to H and 2 N, and to O of the surface; its sort is unchecked against measurements", "r²SCAN": 107.21, "HSE06": 107.3, "PBEsol": 107.04}, {"member": "SiMe₃(NMe₂)", "note": "2p3/2 of Si in C3H9Si, bonded to 3 C, and to O of the surface; its sort is unchecked against measurements", "r²SCAN": 106.34, "HSE06": 106.39, "PBEsol": 106.23}], "agreement": {"margin": 0.1, "all methods": {"on_each_member's_sign": {"agree": 2, "disagree": 0}, "on_each_pair's_order": {"agree": 1, "disagree": 0}}, "HSE06 against r²SCAN": {"on_each_member's_sign": {"agree": 2, "disagree": 0}, "on_each_pair's_order": {"agree": 1, "disagree": 0}, "mean_difference": 0.07, "mean_absolute_difference_as_percent_of_the_mean_size": 0.1, "mean_absolute_difference_in_changes_between_members_as_percent_of_their_mean_size": 4.6}, "PBEsol against r²SCAN": {"on_each_member's_sign": {"agree": 2, "disagree": 0}, "on_each_pair's_order": {"agree": 1, "disagree": 0}, "mean_difference": -0.14, "mean_absolute_difference_as_percent_of_the_mean_size": 0.1, "mean_absolute_difference_in_changes_between_members_as_percent_of_their_mean_size": 6.9}}}, {"quantity": "N 1s binding energy from the clean face's vacuum level, in eV", "methods_and_checks": ["Plane-wave PAW DFT in VASP 6.6.1, as the difference of total energies with and without a core hole, corrected on a surface for the hole's periodic images. Each functional takes the same structure, which r²SCAN+rVV10 in our DFT code relaxed, mostly from a learned potential's proposal. Each element's binding energies are tied to one measured line, so the functionals' agreement on their size shows little, and it's their changes between members that test them. The runs have a frozen core, and on our test molecules r²SCAN's 2p shifts of Al, Si, P and S were on average 6 to 7% larger than all-electron PySCF's, by up to 0.6 eV, and some metals' were off by as large a share or more. A small shift whose initial- and final-state parts nearly cancel can be off by a larger one. A member with unlike atoms of an element gives the sort that its note names. Unless the quantity names an element, that atom can be of another element from one member to the next, as the one that binds comes first. Outside metals each face has its own zero, its vacuum level, so a change of binding energy between faces includes that of their potentials, and spectra wouldn't show it as it stands. Members can differ in their site and coverage, and their own records have the known errors."], "members": [{"member": "SiH(NMe₂)₃", "note": "1s of N in C2H6N, bonded to 2 C, and to 2 Zn of the surface; its sort is unchecked against measurements", "r²SCAN": 402.88, "HSE06": 402.86, "PBEsol": 403.13}, {"member": "SiMe₃(NMe₂)", "note": "1s of N in C2H6N, bonded to 2 C, and to 2 Zn of the surface; its sort is unchecked against measurements", "r²SCAN": 403.07, "HSE06": 403.09, "PBEsol": 403.3}], "agreement": {"margin": 0.1, "all methods": {"on_each_member's_sign": {"agree": 2, "disagree": 0}, "on_each_pair's_order": {"agree": 1, "disagree": 0}}, "HSE06 against r²SCAN": {"on_each_member's_sign": {"agree": 2, "disagree": 0}, "on_each_pair's_order": {"agree": 1, "disagree": 0}, "mean_difference": 0.0, "mean_absolute_difference_as_percent_of_the_mean_size": 0.0, "mean_absolute_difference_in_changes_between_members_as_percent_of_their_mean_size": 21.1}, "PBEsol against r²SCAN": {"on_each_member's_sign": {"agree": 2, "disagree": 0}, "on_each_pair's_order": {"agree": 1, "disagree": 0}, "mean_difference": 0.24, "mean_absolute_difference_as_percent_of_the_mean_size": 0.1, "mean_absolute_difference_in_changes_between_members_as_percent_of_their_mean_size": 10.5}}}, {"quantity": "C 1s binding energy from the clean face's vacuum level, in eV", "methods_and_checks": ["Plane-wave PAW DFT in VASP 6.6.1, as the difference of total energies with and without a core hole, corrected on a surface for the hole's periodic images. Each functional takes the same structure, which r²SCAN+rVV10 in our DFT code relaxed, mostly from a learned potential's proposal. Each element's binding energies are tied to one measured line, so the functionals' agreement on their size shows little, and it's their changes between members that test them. The runs have a frozen core, and on our test molecules r²SCAN's 2p shifts of Al, Si, P and S were on average 6 to 7% larger than all-electron PySCF's, by up to 0.6 eV, and some metals' were off by as large a share or more. A small shift whose initial- and final-state parts nearly cancel can be off by a larger one. A member with unlike atoms of an element gives the sort that its note names. Unless the quantity names an element, that atom can be of another element from one member to the next, as the one that binds comes first. Outside metals each face has its own zero, its vacuum level, so a change of binding energy between faces includes that of their potentials, and spectra wouldn't show it as it stands. Members can differ in their site and coverage, and their own records have the known errors."], "members": [{"member": "SiH(NMe₂)₃", "note": "1s of C in C2H6N, bonded to 3 H and N; its sort is unchecked against measurements", "r²SCAN": 290.14, "HSE06": 290.14, "PBEsol": 290.13}, {"member": "SiMe₃(NMe₂)", "note": "1s of C in C3H9Si, bonded to 3 H and Si; its sort is unchecked against measurements", "r²SCAN": 289.47, "HSE06": 289.53, "PBEsol": 289.43}], "agreement": {"margin": 0.1, "all methods": {"on_each_member's_sign": {"agree": 2, "disagree": 0}, "on_each_pair's_order": {"agree": 1, "disagree": 0}}, "HSE06 against r²SCAN": {"on_each_member's_sign": {"agree": 2, "disagree": 0}, "on_each_pair's_order": {"agree": 1, "disagree": 0}, "mean_difference": 0.03, "mean_absolute_difference_as_percent_of_the_mean_size": 0.0, "mean_absolute_difference_in_changes_between_members_as_percent_of_their_mean_size": 9.0}, "PBEsol against r²SCAN": {"on_each_member's_sign": {"agree": 2, "disagree": 0}, "on_each_pair's_order": {"agree": 1, "disagree": 0}, "mean_difference": -0.025, "mean_absolute_difference_as_percent_of_the_mean_size": 0.0, "mean_absolute_difference_in_changes_between_members_as_percent_of_their_mean_size": 4.5}}}, {"quantity": "shift from the substrate's own line, of a surface atom that the species has changed, in eV", "methods_and_checks": ["Plane-wave PAW DFT in VASP 6.6.1, as the difference of total energies with and without a core hole, corrected on a surface for the hole's periodic images. Each functional takes the same structure, which r²SCAN+rVV10 in our DFT code relaxed, mostly from a learned potential's proposal. Each element's binding energies are tied to one measured line, so the functionals' agreement on their size shows little, and it's their changes between members that test them. The runs have a frozen core, and on our test molecules r²SCAN's 2p shifts of Al, Si, P and S were on average 6 to 7% larger than all-electron PySCF's, by up to 0.6 eV, and some metals' were off by as large a share or more. A small shift whose initial- and final-state parts nearly cancel can be off by a larger one. A member with unlike atoms of an element gives the sort that its note names. Unless the quantity names an element, that atom can be of another element from one member to the next, as the one that binds comes first. Outside metals each face has its own zero, its vacuum level, so a change of binding energy between faces includes that of their potentials, and spectra wouldn't show it as it stands. Members can differ in their site and coverage, and their own records have the known errors."], "members": [{"member": "SiH(NMe₂)₃", "note": "2p3/2 of surface Zn bonded to 3 O, and to N of the species; the mean of 2 at -0.17 and 1 at 1.09 in r²SCAN; its sort is unchecked against measurements", "r²SCAN": 0.25, "HSE06": 0.25, "PBEsol": 0.25}, {"member": "SiMe₃(NMe₂)", "note": "2p3/2 of surface Zn bonded to 3 O, and to N of the species; the mean of 1 at -0.09 and 1 at 0.80 in r²SCAN; its sort is unchecked against measurements", "r²SCAN": 0.36, "HSE06": 0.36, "PBEsol": 0.33}], "agreement": {"margin": 0.1, "all methods": {"on_each_member's_sign": {"agree": 2, "disagree": 0}, "on_each_pair's_order": {"agree": 0, "disagree": 0, "too_close_to_tell": 1}}, "HSE06 against r²SCAN": {"on_each_member's_sign": {"agree": 2, "disagree": 0}, "on_each_pair's_order": {"agree": 1, "disagree": 0}, "mean_difference": 0.0, "mean_absolute_difference_as_percent_of_the_mean_size": 0.0, "mean_absolute_difference_in_changes_between_members_as_percent_of_their_mean_size": 0.0}, "PBEsol against r²SCAN": {"on_each_member's_sign": {"agree": 2, "disagree": 0}, "on_each_pair's_order": {"agree": 0, "disagree": 0, "too_close_to_tell": 1}, "mean_difference": -0.015, "mean_absolute_difference_as_percent_of_the_mean_size": 4.9, "mean_absolute_difference_in_changes_between_members_as_percent_of_their_mean_size": 27.3}}}]}